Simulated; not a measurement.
{"formula": "Dy2S3", "space_group": "Pnma", "property": "the band gap in LAK, TASK, mTASK or HLE17, semilocal stand-ins for a hybrid", "method": {"name": "a meta-GGA made for gaps, starting from the crystal as relaxed in r²SCAN", "program": "VASP 6.6.1", "settings": {"functional": "HLE17"}, "run_in": "HLE17", "in_general": "Each meta-GGA is self-consistent on the ground state's structure and magnetic order, without spin–orbit coupling. In our tests against measured gaps, mean errors for s–p semiconductors and wide-gap insulators were: TASK +0.1 and −0.5 eV, mTASK +0.4 and +0.5, LAK −0.2 and −2.4, HLE17 −0.3 and −1.7, and r²SCAN −0.6 and −2.5. All were low for oxides with empty d shells, and TASK averaged −0.7 in oxides and fluorides. VASP gives the levels, and our own scripts find the band edges. Any check in GPAW calls Libxc through a wrapper of our own for LAK and HLE17, and makes some of its PAW files afresh.", "caveats": ["HLE17's authors scaled its exchange and correlation empirically, partly to match semiconductors' measured band gaps, and this crystal may have been among those used.", "Our PAW files hold the 4f electrons of Dy in the core, as those of a trivalent ion, so its 4f moments and levels are left out unless a method treats that shell by name."]}, "structure": {"cell": {"a": 7.303, "b": 3.876, "c": 15.158}, "sites": [["Dy", "4c", 0.1392, 0.25, 0.2049], ["Dy", "4c", 0.2661, 0.25, 0.9575], ["S", "4c", 0.0105, 0.25, 0.3927], ["S", "4c", 0.1521, 0.25, 0.7816], ["S", "4c", 0.377, 0.25, 0.5679]], "relaxed_in": "r²SCAN", "starting_structure": "a measured one from the Crystallography Open Database"}, "values": {"band_gap_in_HLE17_in_eV": 1.34, "excess_of_the_least_direct_gap_over_the_band_gap_in_HLE17_in_eV": 0.04}, "notes_on_the_results": {"notes": ["Band gap in HLE17, by VASP, on the structure that r²SCAN gave: 1.34 eV, indirect, from a point near k = (0.4, 0, 0) to Γ. The least direct gap is 1.38 eV, at Γ. Here k is in the reciprocal axes of the conventional cell.", "Band gap in r²SCAN itself, by our DFT code in the ground state: 1.03 eV, indirect, from a point near k = (0.4, 0, 0) to Γ."]}, "run_times": {"this_calculation": ["VASP, HLE17 ground state and band-edge search (20 atoms, 24 k-points): 10 min on 16 vCPUs (AMD EPYC)."]}}